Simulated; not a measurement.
{"formula": "Cs2OsO2Cl4", "space_group": "I4/mmm", "property": "Bader charges", "method": {"name": "r²SCAN+rVV10, with Bader's analysis of the density", "program": "our DFT code", "known_error": "In our tests on over 100 crystals, our DFT code's and VASP's mean charges of an element differed by 0.01 e in the median, and by about 0.3 e at most, in perchlorates, where our DFT code's match a calculation with all the electrons."}, "notes": ["A Bader charge is not an oxidation state: in a salt it's usually smaller, and in an alloy it also counts how the atoms share the space.", "Our own script averages the atoms' charges, and gives any maximum of the density on a bond between two like atoms of a non-metal or metalloid to those atoms.", "The values leave out spin–orbit coupling.", "The remaining notes are on the crystal's structure and ground state.", "The gap in r²SCAN+rVV10 is typically 20 to 30% too narrow, by our tests."], "structure": {"cell": {"a": 7.041, "c": 9.951}, "sites": [["Cs", "4d", 0, 0.5, 0.25], ["Os", "2a", 0, 0, 0], ["O", "4e", 0, 0, 0.1745], ["Cl", "8h", 0.241, 0.241, 0]], "relaxed_in": "r²SCAN+rVV10", "starting_structure": "a calculated one, made by putting other elements into a structure from the Materials Project or the Crystallography Open Database and relaxing it with the learned potential PET-OMat"}, "values": {"mean_charges_e": {"Cs": 0.89, "Os": 2.14, "O": -0.82, "Cl": -0.57}, "mean_basin_volumes_Å3": {"Cs": 36.4, "Os": 11.8, "O": 18.9, "Cl": 30.0}}, "ground_state": {"method": "r²SCAN+rVV10", "program": "our DFT code", "energy_above_hull_meV_per_atom": 3, "magnetic_order": "none"}, "run_times": {"this_property": ["Our DFT code, r²SCAN+rVV10 single point with Bader charges (9 atoms, 192 k-points): 19 s on 4 vCPUs (Intel Xeon)."]}}